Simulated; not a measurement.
{"material": "Pt(001) on OsO₂(110) (rutile structure)", "family": "metal films on metallic oxides", "design": {"metal": "Pt(001)", "substrate": "OsO2(110)"}, "interface": "Pt(001) on OsO₂(110) (rutile structure)", "metal_structure": "fcc", "model": "A clean film on a clean face, at 0 K. It is strained to a common cell with at least six of its atoms to a layer, and never to a smaller one or a multiple of that, even where the two lattices match, so it usually meets the face at many different sites. The work of adhesion is the work to part them, or twice the metal's surface energy if that is less. The contact angle follows from it by the Young–Dupré equation.", "method": "r²SCAN+rVV10 with PAW at 450 eV, in the DFT code. The learned potential PET-MAD searched for the face's reconstruction and the film's placing, and DFT relaxed the lowest that it found, with the ceramic's lower half held and the film's outer layers rigid. There is no dipole correction. Each material's crystal and surface energy, and an insulator's band edges, were calculated once beforehand, and aren't among this design's timed runs.", "check_against_measurements": {"summary": "No measurement of wetting was found for these crystals, so the values are unchecked. On insulating oxides and halides, the same method's changes were 0.73 J/m² off, against 0.84 for predicting none.", "properties": {}}, "caution": "Some of these results are doubtful; see the notes after them.", "work_of_adhesion_J_per_m2": 2.18, "work_to_part_J_per_m2": 2.18, "work_to_part_before_sides_relax_J_per_m2": 2.78, "work_to_part_by_PET_MAD_J_per_m2": 1.36, "given_back_as_sides_relax_J_per_m2": {"film": 0.25, "ceramic": 0.35}, "contact_angle_degrees": 97, "metal_surface_energy_J_per_m2": 2.5, "ceramic_surface_energy_mean_of_both_faces_J_per_m2": 2.04, "first_layer_above_highest_ceramic_atom_angstrom": 1.58, "first_layer_to_nearest_ceramic_atom": {"Pt–O": {"least_angstrom": 1.98, "mean_angstrom": 2.49, "film_atoms": 13, "film_atoms_near_the_least": 6, "near_means_within_angstrom": 0.35}, "Pt–Os": {"least_angstrom": 2.55, "mean_angstrom": 2.99, "film_atoms": 13, "film_atoms_near_the_least": 4, "near_means_within_angstrom": 0.35}}, "in_the_top_angstrom_of_a_cell_of_the_bare_face": "1 O", "area_angstrom2": 100.5, "film_principal_strains": [0.0434, -0.0389], "angle_as_laid_between_film_shortest_in_plane_bond_and_face_shortest_repeat_degrees": 30.6, "k_mesh": [4, 2, 1], "crystals": ["OsO₂ is indexed in P42/mnm, with a = 4.453 Å, c = 3.190 Å, as DFT relaxed it. It started from the Crystallography Open Database's entry 9007542, which PET-MAD relaxed first."], "structure_relaxed_by_PET_MAD": {"cell_angstrom": [[-6.298, 0.0, 0.0], [0.0, -15.952, 0.0], [0.0, 0.0, 27.255]], "elements": ["O", "O", "O", "O", "O", "Os", "Os", "Os", "Os", "Os", "Os", "Os", "Os", "Os", "Os", "O", "O", "O", "O", "O", "O", "O", "O", "O", "O", "O", "O", "O", "O", "O", "O", "O", "O", "O", "O", "Os", "Os", "Os", "Os", "Os", "Os", "Os", "Os", "Os", "Os", "O", "O", "O", "O", "O", "O", "O", "O", "O", "O", "O", "O", "O", "O", "O", "O", "O", "O", "O", "O", "Os", "Os", "Os", "Os", "Os", "Os", "Os", "Os", "Os", "Os", "O", "O", "O", "O", "O", "O", "O", "O", "O", "O", "O", "O", "O", "O", "O", "Pt", "Pt", "Pt", "Pt", "Pt", "Pt", "Pt", "Pt", "Pt", "Pt", "Pt", "Pt", "Pt", "Pt", "Pt", "Pt", "Pt", "Pt", "Pt", "Pt", "Pt", "Pt", "Pt", "Pt", "Pt", "Pt", "Pt", "Pt", "Pt", "Pt", "Pt", "Pt", "Pt", "Pt", "Pt", "Pt", "Pt", "Pt", "Pt", "Pt", "Pt", "Pt", "Pt", "Pt", "Pt", "Pt", "Pt", "Pt", "Pt", "Pt", "Pt", "Pt"], "positions_angstrom": [[-3.152, -12.76, 5.5], [-3.152, -9.57, 5.5], [-3.152, -6.38, 5.5], [-3.152, -3.189, 5.5], [-3.152, -15.95, 5.5], [-0.003, -12.76, 6.724], [-0.003, -9.57, 6.724], [-0.003, -6.379, 6.724], [-0.003, -3.189, 6.724], [-0.003, -15.95, 6.724], [-3.152, -11.165, 6.574], [-3.152, -7.974, 6.574], [-3.152, -4.784, 6.574], [-3.152, -1.594, 6.574], [-3.152, -14.355, 6.574], [-5.106, -11.165, 6.613], [-5.106, -7.975, 6.613], [-5.106, -4.784, 6.613], [-5.106, -1.594, 6.613], [-5.106, -14.355, 6.613], [-1.198, -11.165, 6.614], [-1.198, -7.975, 6.614], [-1.198, -4.784, 6.614], [-1.198, -1.594, 6.614], [-1.198, -14.355, 6.614], [-3.151, -12.76, 7.866], [-3.151, -9.57, 7.866], [-3.151, -6.38, 7.866], [-3.151, -3.189, 7.866], [-3.151, -15.951, 7.866], [-0.0, -12.761, 8.607], [-0.0, -9.571, 8.607], [-0.0, -6.38, 8.607], [-0.0, -3.19, 8.607], [-0.0, -15.951, 8.607], [-3.149, -12.761, 9.802], [-3.149, -9.571, 9.802], [-3.149, -6.381, 9.802], [-3.149, -3.19, 9.802], [-3.149, 0.0, 9.802], [0.0, -11.166, 9.802], [0.0, -7.976, 9.802], [0.0, -4.786, 9.802], [0.0, -1.595, 9.802], [0.0, -14.357, 9.802], [-1.941, -11.166, 9.802], [-1.941, -7.976, 9.802], [-1.941, -4.786, 9.802], [-1.941, -1.595, 9.802], [-1.941, -14.357, 9.802], [-4.356, -11.166, 9.802], [-4.356, -7.976, 9.802], [-4.356, -4.786, 9.802], [-4.356, -1.595, 9.802], [-4.356, -14.357, 9.802], [-0.008, -12.77, 11.07], [-0.011, -9.575, 11.045], [-0.011, -6.392, 11.058], [-0.013, -3.194, 11.038], [-0.002, -15.963, 11.057], [-3.132, -12.757, 11.732], [-3.119, -9.544, 11.721], [-3.154, -6.379, 11.74], [-3.128, -3.179, 11.724], [-3.132, -15.943, 11.725], [0.028, -12.782, 13.068], [-0.001, -9.596, 13.053], [0.002, -6.398, 13.046], [-0.025, -3.221, 13.031], [0.022, -15.966, 13.074], [-3.15, -11.151, 12.91], [-3.164, -7.96, 12.948], [-3.185, -4.774, 12.928], [-3.156, -1.593, 12.93], [-3.142, -14.344, 12.94], [-5.087, -11.17, 12.902], [-5.112, -8.006, 12.986], [-5.116, -4.784, 12.9], [-5.108, -1.64, 12.973], [-5.084, -14.371, 12.977], [-1.198, -11.19, 12.998], [-1.205, -7.99, 13.048], [-1.234, -4.824, 12.975], [-1.195, -1.605, 13.037], [-1.19, -14.382, 13.024], [-3.253, -12.697, 14.14], [-3.158, -9.555, 14.042], [-3.346, -6.317, 14.179], [-3.233, -3.172, 14.072], [-3.161, -15.932, 14.052], [-6.925, -13.923, 15.693], [-4.686, -12.556, 15.683], [-8.28, -11.612, 15.933], [-7.832, -17.687, 16.009], [-5.656, -16.279, 15.594], [-9.33, -15.271, 15.94], [-6.422, -19.874, 15.526], [-10.333, -18.81, 15.904], [-7.328, -23.811, 15.864], [-5.162, -22.318, 15.571], [-8.668, -21.453, 15.907], [-6.023, -26.095, 15.551], [-9.859, -25.046, 15.939], [-8.776, -13.482, 17.811], [-6.304, -12.218, 17.739], [-3.907, -11.002, 17.846], [-9.732, -17.109, 17.886], [-7.271, -15.839, 17.831], [-4.898, -14.623, 17.77], [-8.227, -19.646, 17.813], [-5.812, -18.347, 17.777], [-9.24, -23.272, 17.839], [-6.75, -22.013, 17.765], [-4.37, -20.806, 17.801], [-7.748, -25.73, 17.804], [-5.349, -24.464, 17.781], [-6.752, -14.075, 19.792], [-4.33, -12.848, 19.792], [-8.205, -11.621, 19.792], [-7.721, -17.756, 19.792], [-5.298, -16.53, 19.792], [-9.174, -15.302, 19.792], [-6.267, -20.211, 19.792], [-10.143, -18.984, 19.792], [-7.236, -23.892, 19.792], [-4.814, -22.665, 19.792], [-8.69, -21.438, 19.792], [-5.783, -26.346, 19.792], [-9.658, -25.119, 19.792], [-8.69, -13.462, 21.755], [-6.268, -12.235, 21.755], [-3.845, -11.008, 21.755], [-9.659, -17.143, 21.755], [-7.236, -15.916, 21.755], [-4.814, -14.689, 21.755], [-8.205, -19.597, 21.755], [-5.783, -18.37, 21.755], [-9.174, -23.278, 21.755], [-6.752, -22.051, 21.755], [-4.33, -20.824, 21.755], [-7.721, -25.732, 21.755], [-5.299, -24.505, 21.755]]}, "structure_relaxed_by_DFT": {"cell_angstrom": [[-6.298, 0.0, 0.0], [0.0, -15.952, 0.0], [0.0, 0.0, 27.255]], "elements": ["O", "O", "O", "O", "O", "Os", "Os", "Os", "Os", "Os", "Os", "Os", "Os", "Os", "Os", "O", "O", "O", "O", "O", "O", "O", "O", "O", "O", "O", "O", "O", "O", "O", "O", "O", "O", "O", "O", "Os", "Os", "Os", "Os", "Os", "Os", "Os", "Os", "Os", "Os", "O", "O", "O", "O", "O", "O", "O", "O", "O", "O", "O", "O", "O", "O", "O", "O", "O", "O", "O", "O", "Os", "Os", "Os", "Os", "Os", "Os", "Os", "Os", "Os", "Os", "O", "O", "O", "O", "O", "O", "O", "O", "O", "O", "O", "O", "O", "O", "O", "Pt", "Pt", "Pt", "Pt", "Pt", "Pt", "Pt", "Pt", "Pt", "Pt", "Pt", "Pt", "Pt", "Pt", "Pt", "Pt", "Pt", "Pt", "Pt", "Pt", "Pt", "Pt", "Pt", "Pt", "Pt", "Pt", "Pt", "Pt", "Pt", "Pt", "Pt", "Pt", "Pt", "Pt", "Pt", "Pt", "Pt", "Pt", "Pt", "Pt", "Pt", "Pt", "Pt", "Pt", "Pt", "Pt", "Pt", "Pt", "Pt", "Pt", "Pt", "Pt"], "positions_angstrom": [[-3.152, -12.76, 5.5], [-3.152, -9.57, 5.5], [-3.152, -6.38, 5.5], [-3.152, -3.189, 5.5], [-3.152, -15.95, 5.5], [-0.003, -12.76, 6.724], [-0.003, -9.57, 6.724], [-0.003, -6.379, 6.724], [-0.003, -3.189, 6.724], [-0.003, -15.95, 6.724], [-3.152, -11.165, 6.574], [-3.152, -7.974, 6.574], [-3.152, -4.784, 6.574], [-3.152, -1.594, 6.574], [-3.152, -14.355, 6.574], [-5.106, -11.165, 6.613], [-5.106, -7.975, 6.613], [-5.106, -4.784, 6.613], [-5.106, -1.594, 6.613], [-5.106, -14.355, 6.613], [-1.198, -11.165, 6.614], [-1.198, -7.975, 6.614], [-1.198, -4.784, 6.614], [-1.198, -1.594, 6.614], [-1.198, -14.355, 6.614], [-3.151, -12.76, 7.866], [-3.151, -9.57, 7.866], [-3.151, -6.38, 7.866], [-3.151, -3.189, 7.866], [-3.151, -15.951, 7.866], [-0.0, -12.761, 8.607], [-0.0, -9.571, 8.607], [-0.0, -6.38, 8.607], [-0.0, -3.19, 8.607], [-0.0, -15.951, 8.607], [-3.149, -12.761, 9.802], [-3.149, -9.571, 9.802], [-3.149, -6.381, 9.802], [-3.149, -3.19, 9.802], [-3.149, 0.0, 9.802], [0.0, -11.166, 9.802], [0.0, -7.976, 9.802], [0.0, -4.786, 9.802], [0.0, -1.595, 9.802], [0.0, -14.357, 9.802], [-1.941, -11.166, 9.802], [-1.941, -7.976, 9.802], [-1.941, -4.786, 9.802], [-1.941, -1.595, 9.802], [-1.941, -14.357, 9.802], [-4.356, -11.166, 9.802], [-4.356, -7.976, 9.802], [-4.356, -4.786, 9.802], [-4.356, -1.595, 9.802], [-4.356, -14.357, 9.802], [-0.002, -12.776, 11.055], [-0.007, -9.578, 11.021], [-0.012, -6.395, 11.034], [-0.008, -3.204, 11.022], [0.004, -15.965, 11.032], [-3.115, -12.77, 11.715], [-3.102, -9.543, 11.705], [-3.142, -6.386, 11.722], [-3.114, -3.19, 11.705], [-3.114, -15.941, 11.709], [0.049, -12.793, 13.074], [0.016, -9.61, 13.035], [0.008, -6.402, 13.027], [-0.005, -3.23, 13.025], [0.039, -15.979, 13.052], [-3.126, -11.159, 12.879], [-3.151, -7.966, 12.932], [-3.17, -4.784, 12.91], [-3.137, -1.604, 12.895], [-3.122, -14.348, 12.929], [-5.061, -11.18, 12.87], [-5.1, -8.018, 12.957], [-5.096, -4.799, 12.888], [-5.087, -1.652, 12.928], [-5.061, -14.385, 12.966], [-1.182, -11.204, 12.981], [-1.187, -8.002, 13.044], [-1.222, -4.833, 12.956], [-1.181, -1.615, 13.015], [-1.169, -14.399, 13.016], [-3.22, -12.689, 14.123], [-3.15, -9.573, 14.005], [-3.335, -6.334, 14.136], [-3.241, -3.176, 14.036], [-3.132, -15.958, 14.006], [-6.951, -13.912, 15.671], [-4.741, -12.519, 15.591], [-8.326, -11.602, 15.847], [-7.834, -17.667, 15.926], [-5.642, -16.26, 15.534], [-9.336, -15.265, 15.866], [-6.43, -19.905, 15.541], [-10.39, -18.705, 15.814], [-7.407, -23.815, 15.852], [-5.215, -22.367, 15.513], [-8.691, -21.461, 15.825], [-6.066, -26.065, 15.523], [-9.924, -25.004, 15.859], [-8.783, -13.457, 17.74], [-6.329, -12.17, 17.687], [-3.942, -10.975, 17.737], [-9.742, -17.074, 17.793], [-7.269, -15.822, 17.76], [-4.908, -14.586, 17.685], [-8.255, -19.612, 17.717], [-5.835, -18.311, 17.731], [-9.272, -23.24, 17.768], [-6.774, -21.97, 17.717], [-4.397, -20.759, 17.672], [-7.783, -25.725, 17.734], [-5.38, -24.441, 17.725], [-6.771, -14.042, 19.677], [-4.349, -12.815, 19.677], [-8.225, -11.588, 19.677], [-7.74, -17.723, 19.677], [-5.318, -16.496, 19.677], [-9.194, -15.269, 19.677], [-6.287, -20.177, 19.677], [-10.162, -18.95, 19.677], [-7.256, -23.858, 19.677], [-4.834, -22.631, 19.677], [-8.709, -21.404, 19.677], [-5.803, -26.312, 19.677], [-9.678, -25.085, 19.677], [-8.709, -13.428, 21.64], [-6.287, -12.201, 21.64], [-3.865, -10.974, 21.64], [-9.678, -17.11, 21.64], [-7.256, -15.882, 21.64], [-4.834, -14.656, 21.64], [-8.225, -19.564, 21.64], [-5.803, -18.337, 21.64], [-9.194, -23.245, 21.64], [-6.772, -22.018, 21.64], [-4.349, -20.791, 21.64], [-7.74, -25.699, 21.64], [-5.318, -24.472, 21.64]]}, "notes_on_the_results": {"known_limit": "There is no Hubbard U, and no spin unless the metal is a magnet, so the oxide's metal ions at the cut face may be poorly described. "}, "run_times": ["search of a film's placings with PET-MAD (142 atoms): 55 s on 16 vCPUs (Intel Xeon).", "r²SCAN+rVV10 relaxation of a slab, 5 runs (52 to 142 atoms): 52 to 428 s each on 16 vCPUs (AMD EPYC)."]}